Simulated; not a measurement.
{"material": "amorphous SiO₂/largely crystalline HfO₂ with an oxide layer of Mo, at 10.9×10¹⁴ cations/cm²", "family": "thinner and thicker dipole layers between amorphous silica and largely crystalline hafnia", "design": {"dopant": "Mo", "codopant": null, "share": 50, "cations": 12}, "added_cations_1e14_per_cm2": {"Mo": 10.88}, "method": "Learned potentials made this structure. NEP89 quenched the two films, and PET-MAD relaxed them, and then, with every mass set to 25 u, melted the middle of the stack at 5000 K, held it at 3200 K for 4.5 ps, cooled it to 1400 K in 9 ps and then to 100 K, and relaxed it. r²SCAN at 500 eV (PAW, Γ point, dipole correction) then relaxed it for up to 12 steps, towards 0.12 eV/Å. Atoms tagged 0 stayed where the potentials put them, and those tagged 2 moved as one body. The undoped stacks' and crystalline oxides' values were calculated beforehand in the DFT code, with the same PAW files. A threshold shift is the vacuum step of a blank, which is the same stack with a layer of HfO₂, less this stack's. The blank's layer has as many cations as this one. What HSE06 adds to the blank is taken from a blank with eight. No cell was tested for whether bonds still join the silica to the hafnia.", "check_against_measurements": "At this dose the method failed its check. With La, Al and Y, mean shifts from the blank were 0.37 V off, where predicting no shift gives 0.29, though the three came out in the measured order. From the stack with no layer, which wasn't the check's zero, they were 0.20 V off. The measured values were interpolated or scaled from other doses, and the other elements and quantities are unchecked at this one. No measured shift was compared for Mo.", "limits": "There is no silicon channel, gate metal or fixed charge, and the layer was put at the interface by hand. The potentials have no explicit long-range electrostatics. PET-MAD's energies favour large dipoles more than r²SCAN's do, so it probably exaggerates differences between layers. The slab's free faces can set its gap. The melt's height is fixed by an assumed volume for each oxide, which the added thickness mostly repeats.", "note": "This is one small glass. Its step scatters from glass to glass by 0.6 to 1.2 V, depending on the layer, so only the mean of many is a prediction. A state's shares are as the DFT code divides it among the atoms, and another division would give other shares.", "zero_of_the_shifts": "The blank only adds HfO₂ to HfO₂, which should shift nothing, yet its vacuum step lies 0.41 ± 0.05 V from that of the stack with no layer, for an unknown cause. So the zero of these shifts is unsure by about that much, and those from the blank were mostly more negative than the measured ones.", "threshold_shift_of_all_cells_V": {"mean": -0.455, "standard_error": 0.092, "cells": 126, "mean_from_the_stack_with_no_layer": -0.041}, "r2SCAN": {"vacuum_step_hafnia_less_silica_eV": -1.238, "slab_gap_eV": 2.24, "highest_filled_state_shares": {"O": 0.95, "Si": 0.0, "Hf": 0.05, "Mo": 0.0}, "lowest_empty_state_shares": {"O": 0.41, "Si": 0.01, "Hf": 0.0, "Mo": 0.58}, "threshold_shift_V": 0.17, "largest_force_left_eV_per_angstrom": 0.1, "dopants": {"Mo": {"effective_coordination_number": 3.94, "oxygen_bond_angstrom": 1.792, "share_of_its_oxygens_on_Si": 0.18, "share_of_its_oxygens_on_Hf": 0.33}}, "Si_O_Si_bridges": 44, "oxygens_on_one_Si": 8, "O_O_bonds": 0}, "structure_from_the_learned_potentials": {"cell_angstrom": [10.5, 10.5, 33.0], "elements": "O O Si O Si O Si O O O O Si O Si O O Si O O O O O O Si O O O O Si O O O Si Si Si O O Si O O Si O Si O O Si Si O O Si O Si Si O Si Si O O O O O O O O O O O Si O O Si Si Hf O O Hf O Hf Hf O O O O O O Hf O Hf O O O O O Hf Hf O Hf Hf O O Hf Hf O O Hf Hf Hf O O Hf O Hf O O O O O O Hf Hf O O O Hf O Hf O O O O O O O O O O O O Hf O O O Hf Hf Mo O Mo Mo O O O O O O O O O O O O Mo O O Mo O O O O O Mo O O O O O O O O Mo O O Mo O Mo O Mo O Mo O O Mo O", "tags": "111000110001001010101111110011110111101001001100010100001011100110110101222222112212222211212222122111211211212111222212121211211121111121121121111111111111111111111111111111111111111111111111", "positions_angstrom": [[7.159, 5.779, 10.24], [1.633, 5.984, 12.037], [1.416, 5.857, 10.434], [10.055, 2.446, 9.004], [4.059, 4.326, 6.054], [10.076, 6.903, 7.845], [2.988, 6.085, 12.941], [7.292, 0.568, 12.281], [9.13, 8.247, 5.967], [6.52, 6.773, 7.808], [8.006, 0.011, 5.899], [4.363, 0.314, 11.326], [5.602, 4.932, 5.988], [1.937, 6.441, 5.746], [1.219, 7.346, 9.798], [5.473, 0.71, 6.636], [5.234, 7.87, 11.485], [7.048, 4.171, 8.04], [6.769, 7.618, 12.051], [9.766, 10.467, 7.752], [9.033, 0.512, 10.307], [5.471, 7.92, 9.87], [4.961, 0.878, 9.881], [3.43, 1.41, 9.491], [8.165, 3.541, 10.324], [9.111, 6.662, 11.983], [3.003, 5.303, 5.208], [2.064, 6.485, 7.371], [8.84, 0.248, 11.893], [4.219, 6.752, 12.107], [2.878, 5.423, 9.881], [4.65, 9.33, 11.874], [3.913, 1.186, 6.48], [7.909, 6.961, 11.009], [6.886, 4.325, 9.639], [4.853, 1.364, 12.459], [7.53, 8.791, 14.384], [9.46, 9.825, 6.262], [5.264, 4.139, 9.77], [7.665, 1.368, 8.093], [1.809, 9.397, 6.003], [8.133, 7.992, 9.771], [6.841, 5.403, 6.985], [6.835, 9.361, 8.012], [9.121, 9.206, 12.255], [9.822, 3.557, 10.16], [6.793, 7.977, 8.867], [0.389, 10.054, 5.478], [3.007, 0.001, 5.771], [2.544, 3.437, 14.457], [3.948, 2.685, 5.762], [3.739, 4.28, 9.161], [1.074, 7.456, 8.206], [0.328, 6.162, 5.441], [9.141, 1.09, 8.768], [9.542, 6.713, 6.319], [3.559, 2.898, 19.504], [3.537, 4.511, 7.534], [3.033, 2.944, 9.731], [10.248, 8.302, 14.479], [0.152, 4.948, 9.899], [3.166, 1.264, 7.926], [1.465, 8.93, 7.566], [0.042, 3.082, 11.503], [3.264, 4.585, 13.535], [2.218, 7.992, 5.241], [9.746, 1.145, 12.926], [6.259, 1.278, 13.271], [8.254, 5.712, 6.206], [2.808, 0.542, 10.765], [6.946, 0.243, 7.142], [10.305, 2.662, 13.022], [9.816, 8.892, 27.355], [2.812, 2.394, 25.786], [8.061, 4.798, 27.782], [8.065, 0.984, 26.266], [9.81, 2.397, 25.783], [4.563, 0.984, 26.27], [4.542, 5.373, 22.405], [6.319, 9.425, 22.125], [2.813, 7.642, 25.77], [1.064, 10.036, 27.787], [8.085, 6.495, 24.077], [8.067, 10.041, 27.787], [9.814, 5.115, 25.967], [6.315, 8.893, 27.359], [6.313, 10.369, 25.977], [1.066, 6.23, 26.25], [8.026, 9.036, 23.916], [6.262, 4.16, 22.102], [4.561, 10.04, 27.792], [1.074, 9.028, 23.93], [9.819, 7.643, 25.767], [2.815, 3.648, 27.368], [6.314, 3.651, 27.363], [8.062, 2.355, 27.739], [2.742, 2.785, 23.634], [9.812, 3.649, 27.365], [9.816, 10.369, 25.971], [4.283, 0.858, 21.015], [1.058, 9.328, 18.766], [8.006, 5.296, 22.379], [4.566, 2.353, 27.743], [2.807, 4.247, 22.178], [6.353, 7.886, 23.664], [1.064, 0.983, 26.265], [9.801, 2.744, 23.637], [10.114, 3.6, 16.4], [1.064, 7.594, 27.725], [9.809, 7.935, 23.663], [1.064, 4.792, 27.783], [1.084, 5.345, 22.502], [8.856, 2.586, 19.292], [2.938, 9.778, 22.436], [6.314, 5.116, 25.962], [8.067, 7.6, 27.721], [6.309, 2.395, 25.783], [2.816, 5.113, 25.969], [2.858, 8.055, 23.705], [8.065, 6.233, 26.248], [2.881, 0.113, 18.853], [4.566, 4.797, 27.783], [6.301, 6.633, 22.14], [2.814, 8.891, 27.357], [1.031, 1.304, 24.113], [8.103, 0.044, 22.479], [1.06, 2.35, 27.74], [9.804, 9.426, 22.268], [9.797, 1.464, 21.966], [4.751, 7.735, 17.901], [6.316, 7.646, 25.769], [4.589, 6.52, 24.119], [9.813, 4.216, 22.223], [2.158, 1.791, 21.88], [0.986, 6.531, 24.144], [1.063, 3.841, 23.979], [4.568, 7.599, 27.721], [9.821, 6.725, 22.05], [6.298, 2.797, 23.655], [2.814, 10.367, 25.974], [8.027, 3.81, 23.89], [4.416, 1.203, 23.906], [4.565, 6.232, 26.248], [0.994, 0.026, 22.508], [3.505, 6.285, 18.705], [5.347, 2.082, 16.939], [4.495, 9.385, 18.779], [2.53, 1.685, 20.022], [8.306, 6.21, 14.347], [2.143, 5.293, 18.159], [8.217, 1.273, 24.119], [4.676, 9.063, 23.895], [6.384, 1.304, 22.349], [2.611, 7.06, 14.22], [10.049, 5.647, 18.12], [2.779, 6.753, 22.251], [5.902, 10.27, 18.575], [10.149, 8.047, 19.45], [0.48, 6.093, 15.578], [1.454, 8.667, 16.72], [9.617, 1.167, 19.765], [6.789, 2.668, 13.881], [1.204, 2.825, 13.799], [9.898, 6.281, 19.782], [2.522, 7.84, 19.016], [6.624, 4.968, 12.754], [2.053, 9.753, 14.274], [7.344, 7.046, 17.185], [9.207, 3.687, 13.672], [7.524, 4.423, 14.048], [5.374, 7.23, 15.212], [0.861, 5.526, 20.4], [3.503, 2.148, 14.778], [3.968, 10.202, 16.609], [8.311, 5.673, 20.274], [8.294, 0.154, 20.357], [4.156, 5.762, 20.213], [6.648, 4.706, 15.654], [1.491, 8.342, 14.978], [4.54, 8.91, 20.42], [4.53, 3.803, 23.901], [4.805, 10.491, 22.439], [5.882, 0.416, 14.624], [8.671, 7.875, 13.585], [4.679, 5.398, 17.527], [4.63, 1.086, 15.803], [0.936, 10.421, 20.435], [0.712, 4.838, 16.717], [2.247, 4.065, 15.914], [0.976, 2.312, 19.476], [5.988, 6.304, 16.49], [10.152, 0.241, 18.259]]}, "structure_after_r2SCAN": {"cell_angstrom": [10.5, 10.5, 33.0], "elements": "O O Si O Si O Si O O O O Si O Si O O Si O O O O O O Si O O O O Si O O O Si Si Si O O Si O O Si O Si O O Si Si O O Si O Si Si O Si Si O O O O O O O O O O O Si O O Si Si Hf O O Hf O Hf Hf O O O O O O Hf O Hf O O O O O Hf Hf O Hf Hf O O Hf Hf O O Hf Hf Hf O O Hf O Hf O O O O O O Hf Hf O O O Hf O Hf O O O O O O O O O O O O Hf O O O Hf Hf Mo O Mo Mo O O O O O O O O O O O O Mo O O Mo O O O O O Mo O O O O O O O O Mo O O Mo O Mo O Mo O Mo O O Mo O", "tags": "111000110001001010101111110011110111101001001100010100001011100110110101222222112212222211212222122111211211212111222212121211211121111121121121111111111111111111111111111111111111111111111111", "positions_angstrom": [[7.131, 5.756, 10.285], [1.63, 5.969, 12.052], [1.424, 5.859, 10.441], [10.055, 2.446, 9.004], [4.059, 4.326, 6.054], [10.076, 6.903, 7.845], [2.992, 6.046, 12.954], [7.379, 0.502, 12.299], [9.13, 8.247, 5.967], [6.52, 6.773, 7.808], [8.006, 0.011, 5.899], [4.392, 0.34, 11.322], [5.602, 4.932, 5.988], [1.937, 6.441, 5.746], [1.223, 7.347, 9.801], [5.473, 0.71, 6.636], [5.194, 7.875, 11.458], [7.048, 4.171, 8.04], [6.697, 7.622, 12.044], [9.766, 10.467, 7.752], [9.065, 0.471, 10.299], [5.442, 7.917, 9.841], [4.978, 0.907, 9.872], [3.442, 1.425, 9.491], [8.177, 3.54, 10.324], [9.075, 6.649, 12.005], [3.003, 5.303, 5.208], [2.064, 6.485, 7.371], [8.92, 0.174, 11.891], [4.177, 6.774, 12.11], [2.887, 5.432, 9.884], [4.637, 9.344, 11.846], [3.913, 1.186, 6.48], [7.845, 6.962, 11.058], [6.886, 4.318, 9.644], [4.944, 1.36, 12.455], [7.698, 8.606, 14.442], [9.46, 9.825, 6.262], [5.263, 4.124, 9.762], [7.665, 1.368, 8.093], [1.809, 9.397, 6.003], [8.107, 7.97, 9.803], [6.841, 5.403, 6.985], [6.835, 9.361, 8.012], [9.22, 9.139, 12.296], [9.834, 3.554, 10.165], [6.793, 7.977, 8.867], [0.389, 10.054, 5.478], [3.007, 0.001, 5.771], [2.639, 3.393, 14.439], [3.948, 2.685, 5.762], [3.738, 4.285, 9.16], [1.074, 7.456, 8.206], [0.328, 6.162, 5.441], [9.141, 1.09, 8.768], [9.542, 6.713, 6.319], [3.92, 2.329, 19.868], [3.537, 4.511, 7.534], [3.027, 2.953, 9.726], [10.459, 8.312, 14.564], [0.158, 4.95, 9.911], [3.166, 1.264, 7.926], [1.465, 8.93, 7.566], [0.075, 3.067, 11.493], [3.323, 4.528, 13.47], [2.218, 7.992, 5.241], [9.865, 1.069, 12.888], [6.345, 1.231, 13.277], [8.254, 5.712, 6.206], [2.836, 0.582, 10.784], [6.946, 0.243, 7.142], [10.416, 2.584, 13.004], [10.039, 8.491, 27.712], [3.036, 1.993, 26.143], [8.285, 4.397, 28.139], [8.288, 0.583, 26.624], [10.034, 1.996, 26.14], [4.787, 0.583, 26.627], [4.752, 4.948, 22.725], [6.486, 8.982, 22.456], [3.036, 7.241, 26.127], [1.288, 9.635, 28.144], [8.304, 6.092, 24.42], [8.291, 9.64, 28.145], [10.038, 4.714, 26.324], [6.538, 8.492, 27.716], [6.536, 9.968, 26.334], [1.289, 5.829, 26.607], [8.228, 8.627, 24.25], [6.494, 3.724, 22.442], [4.784, 9.639, 28.149], [1.3, 8.611, 24.295], [10.043, 7.242, 26.124], [3.038, 3.247, 27.725], [6.537, 3.25, 27.72], [8.285, 1.954, 28.096], [2.964, 2.378, 23.993], [10.036, 3.248, 27.722], [10.039, 9.968, 26.328], [4.555, 0.171, 21.293], [1.276, 8.908, 19.087], [8.226, 4.874, 22.725], [4.789, 1.952, 28.1], [3.024, 3.803, 22.506], [6.567, 7.452, 24.018], [1.288, 0.582, 26.622], [10.032, 2.329, 23.993], [10.176, 3.638, 16.385], [1.287, 7.193, 28.082], [10.032, 7.525, 24.018], [1.288, 4.391, 28.14], [1.306, 4.921, 22.835], [9.166, 2.202, 19.683], [3.19, 9.273, 22.79], [6.538, 4.715, 26.319], [8.29, 7.199, 28.078], [6.533, 1.994, 26.14], [3.039, 4.712, 26.326], [3.072, 7.597, 24.062], [8.288, 5.832, 26.605], [3.123, -0.37, 19.119], [4.789, 4.396, 28.141], [6.51, 6.205, 22.486], [3.037, 8.49, 27.715], [1.262, 0.896, 24.457], [8.313, -0.382, 22.831], [1.283, 1.948, 28.097], [10.029, 9.022, 22.636], [10.085, 1.044, 22.295], [4.658, 7.382, 17.794], [6.539, 7.245, 26.126], [4.803, 6.104, 24.456], [10.032, 3.784, 22.565], [2.503, 1.301, 22.243], [1.236, 6.124, 24.482], [1.284, 3.437, 24.321], [4.791, 7.198, 28.078], [10.063, 6.308, 22.404], [6.519, 2.405, 24.02], [3.037, 9.966, 26.331], [8.255, 3.409, 24.247], [4.603, 0.802, 24.278], [4.788, 5.831, 26.605], [1.252, -0.414, 22.872], [3.665, 5.832, 18.886], [5.57, 1.954, 16.995], [4.722, 8.981, 18.832], [2.832, 1.167, 20.381], [8.614, 6.105, 14.393], [2.309, 4.809, 18.329], [8.465, 0.866, 24.45], [4.9, 8.66, 24.298], [6.565, 0.864, 22.762], [2.604, 6.929, 14.297], [10.246, 5.277, 18.451], [3.023, 6.314, 22.579], [6.112, 9.848, 18.481], [10.357, 7.636, 19.806], [0.607, 6.23, 16.031], [1.652, 8.555, 16.959], [9.861, 0.762, 20.177], [6.895, 2.625, 13.869], [1.334, 2.717, 13.76], [10.131, 5.871, 20.136], [2.656, 7.351, 19.254], [6.784, 5.015, 12.892], [2.314, 9.65, 14.552], [7.334, 7.013, 17.242], [9.338, 3.575, 13.72], [7.681, 4.35, 14.133], [5.413, 6.97, 15.242], [1.106, 5.12, 20.73], [3.643, 2.176, 14.864], [4.066, 10.199, 16.669], [8.546, 5.268, 20.634], [8.476, -0.207, 20.725], [4.298, 5.309, 20.401], [6.877, 4.617, 15.757], [1.658, 8.256, 15.206], [5.043, 8.267, 20.325], [4.752, 3.411, 24.242], [5.024, 10.058, 22.857], [5.967, 0.359, 14.615], [8.909, 7.782, 13.655], [4.916, 5.044, 17.72], [4.761, 1.04, 15.852], [1.237, 9.934, 20.798], [0.836, 4.756, 16.88], [2.28, 4.111, 15.84], [1.301, 1.83, 19.849], [6.028, 6.157, 16.595], [10.372, -0.144, 18.665]]}, "run_times": ["melt and quench of 2 cells with the learned potential PET-MAD, 64 runs (192 atoms): 2,609 to 7,186 s each on 4 vCPUs (AMD EPYC, Intel Xeon).", "r²SCAN relaxation, 127 runs (192 atoms): 134 to 1,825 s each on 16 vCPUs (AMD EPYC, Intel Xeon).", "HSE06 single point, 4 runs (192 atoms): 673 to 874 s each on 16 vCPUs (AMD EPYC)."]}